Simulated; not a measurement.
{"formula": "BaNi2Ga3", "space_group": "Cmcm", "property": "optical response and colour of a metal", "method": {"name": "r²SCAN", "program": "dft", "known_error": "In our tests on 21 metals, its reflectance near 633 nm missed the measured one by 4 percentage points in the median, but by 19 to 28 in copper, TiN and AuAl₂, and in an earlier test by 38 in VN."}, "notes": ["The spectrum is that of independent particles, without local fields or spin–orbit coupling. The free electrons' damping isn't calculated, but taken as 0.1 eV. The transitions between bands are smeared by 0.1 eV, and their lifetimes, which would smooth peaks and dips, are left out.", "A reflectance is a flat surface's at normal incidence, and the colour is that of its mirror reflection in daylight. They and ε are means over polarisations. The film is free-standing and has that mean ε, and the sunlight is AM1.5G. The sphere is far smaller than the wavelength, and a value for a range is a mean over photon energy.", "The lowest plasmon is taken as the first energy at which ε₁ rises through zero with an ε₂ under 2, or under 5 if that zero is sharp. The strongest peak of energy loss can lie far higher. Over 8 eV ε₁ often grazes zero, so the plasmon can be many eV wide, and another zero could have counted. Its energy hasn't been tested against measurement."], "values": {"unscreened_plasma_energy_of_free_electrons_eV": 3.06, "least_unscreened_plasma_energy_over_polarisations_eV": 2.92, "polarisation_of_plasmon_and_onset": "none, as they are those of the mean ε", "lowest_plasmon_eV": 12.6, "interband_onset_eV": null, "reflectance_percent": {"450 nm": 49, "550 nm": 48, "633 nm": 50, "650 nm": 50}, "permittivity_at_633_nm": {"ε1": 1.9, "ε2": 16}, "interband_ε2": {"0.5 eV": 79, "0.75 eV": 49, "1 eV": 29, "1.25 eV": 24, "1.5 eV": 18, "2 eV": 16, "3 eV": 13, "5 eV": 8.5}, "colour_CIELAB": {"L*": 75, "a*": 2, "b*": 0, "C*": 2}, "sunlight_absorbed_by_an_opaque_piece_percent": 45, "daylight_through_a_10_nm_film_percent": 29, "width_of_hyperbolic_range_eV": 0.0, "absorption_of_a_small_sphere_in_water_um2_per_um3": {"400 to 700 nm": 16, "700 to 1350 nm": 6.5}, "mean_interband_ε2_from_800_to_2500_nm": 37}, "structure": {"cell": {"a": 10.617, "b": 7.78, "c": 5.14}, "sites": [["Ba", "4c", 0, 0.1471, 0.25], ["Ni", "8e", 0.305, 0, 0], ["Ga", "4c", 0, 0.5718, 0.25], ["Ga", "8g", 0.2028, 0.7751, 0.25]], "relaxed_in": "r²SCAN", "starting_structure": "a calculated one from the Open Quantum Materials Database"}, "ground_state": {"method": "r²SCAN", "program": "dft", "energy_above_hull_meV_per_atom": 0, "magnetic_order": "none"}, "notes_on_the_results": {"notes": ["The free electrons' plasma energy is 3.06 eV (3.1 along a, 2.9 along b and 3.2 along c). The mean ε₁ first rises through zero at 1.73 eV, but with an ε₂ of 15 that is too damped to count as a plasmon. The lowest zero that is sharp, or has little loss, is the plasmon at 12.60 eV.", "The mean ε₂ of the transitions between bands is already over 1 at 0.3 eV, the lowest energy that is looked at, so no onset is given. A clear window, in which it stays under 1 just above the plasmon, is looked for only where the plasmon lies under 5 eV.", "At 633 nm, by axis, ε is −2.5 + 15i along a, −1.5 + 17i along b and 9.6 + 16i along c. Depending on the polarisation, it reflects 52% along a, 53% along b and 44% along c, a contrast of 9 points.", "The absorption of a small sphere of it in water has no strong, clear peak between 0.5 and 5 eV, but rises to 59 μm² per μm³ by 5 eV. The sphere's plasmon needs ε₁ near −3.5 and a small ε₂.", "From 1.10 eV to 3.13 eV, ε₁ is negative for one polarisation and positive for another, and that is the widest of several such stretches. But to count as hyperbolic it has to be larger in size than ε₂ in both, and no such range is 0.05 eV wide. Within that stretch it comes nearest at 1.59 eV, where ε is −6.1 + 23i along a, −6.3 + 16i along b and 5.1 + 13i along c."]}, "run_times": {"this_property": ["r²SCAN single point with independent-particle optics (12 atoms, 288 k-points, 144-point k-mesh for the optics, 179 bands, k·p interpolation between the k-points): 4.0 min on 4 vCPUs (AMD EPYC)."]}}